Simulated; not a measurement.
{"material": "amorphous Sn₃₅In₂₆Ga₂₄Si₁₅ oxide", "nominal_atomic_percent": {"Ga": 8.73, "In": 9.45, "O": 63.64, "Si": 5.45, "Sn": 12.73}, "how_its_cells_were_made": "The learned potential PET-MAD-S 1.6 cooled 6 melts of about 100 atoms (starting temperature 3500 to 4000 K) at 76 to 89 K/ps, with its pressure corrected to DFT's, to 45% of their starting temperature, and then to 300 K in a few ps. VASP, in r²SCAN+rVV10 without spin, then relaxed each glass's atoms and volume at 0 K. Springs kept the hot anions from pairing. So fast a quench leaves more disorder than a real glass has, and the composition may really crystallise or unmix.", "cell": "Number 3 of 6. One cell's values scatter about the glass's.", "atoms_in_the_cell": {"Ga": 9, "In": 9, "O": 63, "Si": 5, "Sn": 13}, "structure": {"method": "A learned potential's quench, last relaxed in r²SCAN+rVV10 by our DFT code.", "cubic_cell_side_angstrom": 10.817, "positions_angstrom": {"Ga": [[0.35, 4.04, 8.81], [3.82, 7.06, 5.94], [4.05, 4.16, 6.73], [2.97, 5.91, 9.07], [9.8, 3.45, 5.03], [7.78, 3.07, 10.08], [6.21, 7.05, 2.15], [3.46, 7.29, 0.9], [9.96, 6.93, 4.72]], "In": [[1.61, 8.45, 3.71], [7.17, 7.54, 7.18], [8.63, 6.31, 10.33], [4.97, 1.2, 0.68], [1.4, 1.24, 9.99], [5.1, 3.93, 3.18], [2.35, 1.47, 3.23], [2.54, 3.85, 0.78], [8.0, 9.28, 1.49]], "O": [[1.25, 5.57, 8.94], [2.24, 5.88, 0.56], [10.35, 0.33, 9.12], [5.21, 3.39, 1.16], [2.2, 10.08, 9.5], [3.01, 1.89, 0.32], [7.16, 0.06, 8.15], [7.9, 0.66, 4.47], [9.46, 9.87, 6.75], [3.48, 9.17, 4.35], [2.63, 6.51, 4.54], [3.78, 5.89, 7.39], [7.99, 2.52, 8.2], [6.22, 1.96, 9.98], [4.29, 2.9, 7.95], [3.99, 0.43, 2.4], [4.36, 0.12, 7.71], [6.52, 5.53, 3.2], [8.68, 6.66, 8.31], [6.07, 8.56, 8.58], [0.78, 2.77, 4.46], [5.63, 7.29, 5.61], [1.06, 10.49, 3.25], [7.53, 7.35, 0.91], [0.31, 8.27, 5.43], [8.29, 6.95, 5.42], [4.97, 4.51, 5.16], [2.33, 3.9, 6.08], [2.94, 1.35, 5.28], [10.05, 1.76, 6.16], [8.05, 9.64, 10.25], [3.07, 3.52, 3.01], [3.43, 8.61, 6.99], [9.23, 4.29, 9.51], [4.02, 4.59, 9.98], [5.31, 10.25, 10.14], [1.3, 2.41, 8.27], [5.39, 10.76, 4.92], [6.82, 8.62, 3.16], [10.35, 7.77, 10.8], [0.48, 8.46, 8.01], [1.33, 10.53, 6.45], [4.71, 8.28, 1.83], [6.21, 2.22, 3.57], [10.36, 4.16, 7.1], [0.56, 10.44, 0.58], [9.34, 10.75, 2.21], [9.68, 5.4, 1.1], [9.17, 3.04, 3.24], [1.94, 8.04, 1.71], [0.52, 1.76, 1.98], [10.64, 5.22, 4.73], [6.66, 5.37, 7.25], [8.57, 2.44, 0.82], [4.98, 5.96, 1.1], [6.31, 2.03, 6.21], [6.81, 4.72, 10.32], [10.52, 7.51, 3.04], [0.93, 4.68, 2.36], [3.56, 7.56, 9.84], [8.15, 4.1, 5.56], [0.62, 3.26, 10.66], [6.63, 0.2, 1.79]], "Si": [[0.13, 0.17, 2.02], [6.45, 1.21, 4.88], [6.74, 9.83, 9.38], [5.32, 4.68, 0.12], [0.18, 9.33, 6.68]], "Sn": [[3.93, 9.27, 8.87], [1.73, 4.66, 4.3], [0.48, 6.59, 1.39], [3.47, 10.38, 5.97], [10.23, 3.51, 1.53], [5.12, 9.75, 3.14], [8.0, 1.5, 2.63], [9.07, 0.81, 7.63], [8.51, 4.63, 7.57], [1.29, 2.06, 6.32], [6.74, 5.55, 5.19], [0.27, 9.29, 9.75], [5.76, 1.66, 8.05]]}}, "density": {"method": "The volume that VASP's r²SCAN+rVV10 gave after the learned potential's quench.", "known_error": "It was 4% from the measured density (root mean square) in 45 oxide glasses and dense films.", "g_per_cm3": 5.71}, "thermal_conductivity": {"method": "Calculated by the harmonic theory of Allen and Feldman, in r²SCAN+rVV10 without spin, by our plane-wave PAW DFT code. That relaxed the cell's atoms again at its volume, to 0.003 eV/Å, and found its force constants by perturbation theory, at 500 eV and Γ. They were interpolated to 4×4×4 wavevectors, with the long-ranged forces of the Born charges. A mode's diffusivity sums its couplings to the others by the heat flux, and we gave that sum's delta function a Gaussian's standard deviation of 1.2 meV, which is four spacings of the lower half of the modes. The modes have Bose–Einstein statistics, and the structure is frozen at every temperature. Anharmonicity, the long free paths of sound waves, any electrons' heat and a film's interfaces are left out.", "known_error": "It usually reads low, and it failed its check on films. For about 55 bulk oxide glasses at room temperature, it gave a median 0.8 of the measured value, and 0.65 to 1.1 for eight in ten. About a quarter of those were measured as diffusivities, which we multiplied by our own heat capacities. For 19 oxide and nitride films the median was 0.8 too, but that range was 0.5 to 1.6, and it predicted the changes between one laboratory's films no better than assuming none. In–Zn and In–Ga–Zn oxides read 0.45 to 0.75, and no oxide of Hf or Zr could be checked. Other temperatures are nearly unchecked, and the cold values can be much lower still, as Si₃N₄'s was at 100 K.", "at_300_k_w_per_m_k": 0.705, "along_x_y_and_z_at_300_k_w_per_m_k": [0.677, 0.696, 0.743], "by_temperature_w_per_m_k": {"100 K": 0.392, "150 K": 0.518, "200 K": 0.604, "250 K": 0.663, "300 K": 0.705, "400 K": 0.757, "500 K": 0.785, "600 K": 0.802}}, "dielectric_response": {"method": "Perturbation theory in r²SCAN+rVV10 by our DFT code, on a shifted 2×2×2 mesh, with the ions' part from the harmonic modes at Γ. One soft mode can dominate that part in a cell.", "known_error": "These weren't themselves checked against measurements. In 356 oxide cells both constants were a median 2% above those of a method in VASP, whose static constant erred by about 25% against measured oxides. That one was 1.6 to 1.8 times too high for five of nine films with much La or Zr, and only 0.4 to 0.6 of the four highest measured constants, those of Nb₂O₅, SrTa₂O₆, LaLuO₃ and a bismuth borate.", "electronic_dielectric_constant": 3.74, "static_dielectric_constant": 11.3, "mean_born_charges_e": {"Ga": 3.05, "In": 3.28, "O": -1.98, "Si": 3.23, "Sn": 3.98}}, "run_times": ["r²SCAN+rVV10 relaxation, perturbation theory with a field and Allen–Feldman sums in our DFT code (99 atoms): 683 s on 16 vCPUs (AMD EPYC)."]}